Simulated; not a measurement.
{"formula": "Pd9AgBi2", "space_group": "P4/mmm", "property": "relaxed structure and formation energy", "method": {"name": "r²SCAN", "program": "dft", "known_error": "On alloys and other crystals with few anions or none in our tests, it missed measured formation enthalpies by 0.05 eV per atom and volumes by 1.5% on average. Its competing phases and elements may have used any of our builds. Put on one zero, their energies agreed within 0.13 meV per atom in nine of ten, but about one magnetic run in fifty ended in another state."}, "notes": ["A learned potential took the relaxation's first steps, and DFT finished it. No distortion of lower symmetry was looked for, except any that an order of spins or orbitals brings, so the crystal may be unstable against one.", "The hull is built from a list of measured and predicted phases of these elements, in the same method. Most of those were relaxed by a learned potential and then loosely by DFT, which in a few left the potential's cell as it was.", "In our tests the cohesive energies of 22 transition metals missed by 0.4 eV per atom on average, and a compound carries its elements' errors in proportion.", "Without spin–orbit coupling, which lowers free atoms of Tl, Pb, Bi and Po, the cohesive energy is too high.", "The states at the Fermi level are averaged over about 0.1 eV.", "A label such as Pd1 counts that element's sites, in the structure's order.", "The formation energy is relative to fcc Pd (ferromagnetic in r²SCAN, unlike the real metal; the moments lower that metal by about 10 meV per Pd atom), fcc Ag and rhombohedral Bi.", "Our list of phases has no other structure of this formula, so none was compared."], "values": {"formation_energy_eV_per_atom": -0.186, "energy_above_hull_meV_per_atom": 8, "cohesive_energy_eV_per_atom": 3.88, "band_gap_eV": 0.0, "states_at_fermi_level_per_eV_per_atom": 0.54, "unenhanced_sommerfeld_coefficient_mJ_per_K2_per_mol_of_atoms": 1.28, "density_g_per_cm3": 12.36, "volume_Å3_per_atom": 16.62, "magnetic_order": "none", "formation_energy_with_spin_orbit_eV_per_atom": -0.146, "band_gap_with_spin_orbit_eV": 0.0, "states_at_fermi_level_with_spin_orbit_per_eV_per_atom": 0.57, "dimensions_of_bonding": 3, "is_polar": false, "nearest_neighbours_Å": {"Pd–Ag": 2.81, "Pd–Pd": 2.81, "Pd–Bi": 2.82}, "neighbours": {"Pd1": "8 Pd at 2.81 Å and 4 Ag at 2.87 Å [cuboctahedron]", "Pd2": "8 Pd (4 at 2.84 and 4 at 2.87 Å) and 4 Bi at 2.96 Å [cuboctahedron]", "Pd3": "8 Pd (4 at 2.84 and 4 at 2.93 Å) and 4 Bi at 2.87 Å [cuboctahedron]", "Pd4": "8 Pd (2 at 2.81, 4 at 2.87 and 2 at 2.93 Å), 2 Ag at 2.81 Å and 2 Bi at 2.82 Å [cuboctahedron]", "Ag": "12 Pd (8 at 2.81 and 4 at 2.87 Å) [cuboctahedron]", "Bi": "12 Pd (4 at 2.82, 4 at 2.87 and 4 at 2.96 Å) [cuboctahedron]"}, "shortest_distances_of_other_pairs_Å": {"Ag–Bi": 3.91}, "lowest_mixture_of_other_formulas": [{"formula": "Pd5Bi", "space_group": "C2/m", "share_of_atoms": 0.5, "formation_energy_eV_per_atom": -0.195, "structure_is_from": "Alexandria"}, {"formula": "Pd5Ag2Bi", "space_group": "I4/mmm", "share_of_atoms": 0.333, "formation_energy_eV_per_atom": -0.169, "structure_is_from": "Alexandria"}, {"formula": "Pd3Bi", "space_group": "Pmma", "share_of_atoms": 0.167, "formation_energy_eV_per_atom": -0.239, "structure_is_from": "the Materials Project"}], "energy_above_that_mixture_meV_per_atom": 8}, "structure": {"cell": {"a": 4.054, "c": 12.132}, "sites": [["Pd", "1a", 0, 0, 0], ["Pd", "2e", 0, 0.5, 0.5], ["Pd", "2g", 0, 0, 0.3356], ["Pd", "4i", 0, 0.5, 0.1608], ["Ag", "1c", 0.5, 0.5, 0], ["Bi", "2h", 0.5, 0.5, 0.3219]], "relaxed_in": "r²SCAN", "before_relaxation": {"source": "a calculated one from the Alexandria database", "space_group": "P4/mmm", "cell": {"a": 4.096, "c": 12.236}, "sites": [["Pd", "1a", 0, 0, 0], ["Pd", "2e", 0, 0.5, 0.5], ["Pd", "2g", 0, 0, 0.3357], ["Pd", "4i", 0, 0.5, 0.1612], ["Ag", "1c", 0.5, 0.5, 0], ["Bi", "2h", 0.5, 0.5, 0.3222]]}}, "notes_on_the_results": {"notes": ["The values with spin–orbit coupling rest on a further run, with no atom moved. All the others leave it out. In our tests on four compounds of Pb, formation energies lay 0.12 eV per atom below measured enthalpies on average without the coupling, and 0.03 below with it. The coupling's change in the states at the Fermi level is only rough, above all near a band's edge, since its tetrahedra aren't corrected for the bands' curvature.", "The relaxed crystal is itself among the listed phases, one from Alexandria.", "No lower state came from starting with parallel or opposed spins."]}, "run_times": {"relaxation_and_ground_state": ["The learned potential PET-MAD, first guess at the structure, which DFT may not use (12 atoms): 9 s on 4 vCPUs (Intel Xeon).", "r²SCAN single point, 6 runs (12 atoms): from 12 s (50 k-points, spin-polarised) to 24 s (432 k-points) on 4 vCPUs (AMD EPYC), summing to 1.7 min.", "r²SCAN single point, 3 runs (24 atoms, 72 k-points, spin-polarised, light settings): 14 to 19 s each on 16 vCPUs (AMD EPYC), summing to 47 s.", "r²SCAN relaxation (12 atoms, 196 k-points, 6 steps): 12 s on 16 vCPUs (AMD EPYC).", "r²SCAN single point with band energies (12 atoms, 256 k-points, bands at 130 k-points): 13 s on 16 vCPUs (AMD EPYC).", "r²SCAN single point with density of states (12 atoms, 147 k-points, 1,176-point k-mesh for the density of states): 14 s on 16 vCPUs (AMD EPYC).", "r²SCAN+SOC single point with density of states (12 atoms, 147 k-points, 1,176-point k-mesh for the density of states): 32 s on 16 vCPUs (AMD EPYC).", "Together these used 39 vCPU-minutes."]}}